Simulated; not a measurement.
{"formula": "Ce2UNpN4", "space_group": "P2/m", "property": "relaxed structure and formation energy", "method": {"name": "r²SCAN", "program": "dft", "known_error": "On compounds of Pa to Cm in our tests, with or without rVV10, it missed over 50 measured formation enthalpies by 0.07 to 0.08 eV per atom and 147 volumes by 2.2% on average."}, "notes": ["A learned potential took the relaxation's first steps, and DFT finished it. No distortion of lower symmetry was looked for, except any that an order of spins or orbitals brings, so the crystal may be unstable against one.", "The values with spin–orbit coupling rest on a further run, with no atom moved and the spins started along c. All the others leave it out. With Pa to Cm we haven't tested the coupling's effect on the formation energy against measurement, and it can differ much between functionals and between programs.", "The hull is built from a list of measured and predicted phases of these elements, in the same method. Most of those were relaxed by a learned potential and then loosely by DFT, which in a few left the potential's cell as it was.", "In our tests the cohesive energies of Th to Cm missed by up to 1 eV per atom.", "The states at the Fermi level are averaged over about 0.1 eV.", "A label such as Ce1 counts that element's sites, in the structure's order.", "Our list of phases has no other structure of this formula, so none was compared.", "r²SCAN leaves the 4f electron of trivalent Ce at the Fermi level, which can make an insulator a metal. A partly filled 4f shell has several states in r²SCAN, and a calculation can end in one that is up to 0.1 eV per atom above the lowest.", "A partly filled 5f shell has several states in r²SCAN, and a calculation can end in one that is up to 0.1 eV per atom above the lowest, with another gap and another ranking of the magnetic orders. In our tests, r²SCAN's volumes for metals with moments on uranium, plutonium or americium ran from 6% too small to 15% too large. In our tests against measurement, r²SCAN bound U₂N₃ too strongly, by 0.12 to 0.15 eV per atom, though it had UN's formation energy right.", "The moments on uranium and neptunium are the spins alone, without the orbital moment, which opposes the spin and is usually as large or larger. The real moments on uranium and neptunium, and their order, may be quite different, and in many such metals they vanish.", "Uranium and neptunium have no stable isotopes, so this crystal is radioactive.", "DFT can miss strong correlation in the 5f bands of uranium and neptunium, so the real states at the Fermi level may be quite different.", "r²SCAN can give a metal moments that are too large, or that the real one lacks, and can choose the wrong order.", "The moment on Ce is the spin alone, without the orbital moment, which opposes the spin and is usually larger."], "caution": "Some of these results are doubtful; see the notes after them.", "values": {"formation_energy_eV_per_atom": -1.644, "energy_above_hull_meV_per_atom": 0, "cohesive_energy_eV_per_atom": 6.26, "band_gap_eV": 0.0, "states_at_fermi_level_per_eV_per_atom": 0.79, "unenhanced_sommerfeld_coefficient_mJ_per_K2_per_mol_of_atoms": 1.86, "density_g_per_cm3": 10.81, "volume_Å3_per_atom": 15.58, "magnetic_order": "antiferromagnetic", "kind_of_order_is_decided_in_this_method": false, "net_moment_μB_per_formula_unit": 0.0, "formation_energy_with_spin_orbit_eV_per_atom": -1.663, "band_gap_with_spin_orbit_eV": 0.0, "states_at_fermi_level_with_spin_orbit_per_eV_per_atom": 0.86, "dimensions_of_bonding": 3, "is_polar": false, "nearest_neighbours_Å": {"U–N": 2.36, "Np–N": 2.45, "Ce–N": 2.55}, "neighbours": {"Ce1": "6 N (2 at 2.55 and 4 at 2.56 Å), 6 Ce at 3.52 Å, 4 U at 3.54 Å and 2 Np at 3.54 Å [CeN₆ octahedron, angles 84 to 96°]", "Ce2": "6 N (4 at 2.62 and 2 at 2.63 Å), 6 Ce at 3.52 Å, 4 Np at 3.54 Å and 2 U at 3.54 Å [CeN₆ octahedron, angles 85 to 95°]", "U": "6 N (2 at 2.36 and 4 at 2.39 Å), 4 Np at 3.52 Å, 2 U at 3.52 Å and 6 Ce at 3.54 Å [UN₆ octahedron, angles 85 to 95°]", "Np": "6 N at 2.45 Å, 4 U at 3.52 Å, 2 Np at 3.52 Å and 6 Ce at 3.54 Å [NpN₆ octahedron, angles 85 to 95°]", "N1": "2 U at 2.39 Å, 1 Np at 2.45 Å and 3 Ce (1 at 2.55 and 2 at 2.62 Å)", "N2": "1 U at 2.36 Å, 2 Np at 2.45 Å and 3 Ce (2 at 2.56 and 1 at 2.63 Å)"}, "lowest_mixture_of_other_formulas": [{"formula": "Ce5UN6", "space_group": "C2/m", "share_of_atoms": 0.6, "formation_energy_eV_per_atom": -1.694, "structure_is_from": "Alexandria"}, {"formula": "UNpN2", "space_group": "R-3m", "share_of_atoms": 0.25, "formation_energy_eV_per_atom": -1.55, "structure_is_by_analogy": true}, {"formula": "UNp5N6", "space_group": "C2/m", "share_of_atoms": 0.15, "formation_energy_eV_per_atom": -1.564, "structure_is_from": "Alexandria"}], "energy_above_that_mixture_meV_per_atom": -6}, "structure": {"cell": {"a": 6.096, "b": 3.524, "c": 6.145, "beta": 109.25}, "sites": [["Ce", "1a", 0, 0, 0], ["Ce", "1e", 0.5, 0.5, 0], ["U", "1f", 0, 0.5, 0.5], ["Np", "1g", 0.5, 0, 0.5], ["N", "2m", 0.2319, 0, 0.7226], ["N", "2n", 0.2479, 0.5, 0.2745]], "relaxed_in": "r²SCAN", "before_relaxation": {"source": "a calculated one from the Alexandria database", "space_group": "P2/m", "cell": {"a": 6.038, "b": 3.495, "c": 6.099, "beta": 109.43}, "sites": [["Ce", "1a", 0, 0, 0], ["Ce", "1e", 0.5, 0.5, 0], ["U", "1f", 0, 0.5, 0.5], ["Np", "1g", 0.5, 0, 0.5], ["N", "2m", 0.2328, 0, 0.7216], ["N", "2n", 0.2515, 0.5, 0.276]]}}, "notes_on_the_results": {"notes": ["Through its 6 N, Ce1 shares edges with 6 Ce, 4 U and 2 Np, and corners with 6 Np. Through its 6 N, Ce2 shares edges with 6 Ce, 2 U and 4 Np, and corners with 6 U. Through its 6 N, U shares edges with 6 Ce, 2 U and 4 Np, and corners with 6 Ce. Through its 6 N, Np shares edges with 6 Ce, 4 U and 2 Np, and corners with 6 Ce.", "The formation energy is relative to fcc Ce, α-U, α-Np and N₂ molecules.", "The magnetic order is undecided, since the lowest states are too close to rank with confidence."]}, "run_times": {"relaxation_and_ground_state": ["The learned potential PET-OMat, first guess at the structure, which DFT may not use (8 atoms): 10 s on 4 vCPUs (AMD EPYC).", "r²SCAN single point, 14 runs (8 atoms): from 52 s (250 k-points, light settings) to 5.5 min (250 k-points, spin-polarised, light settings) on 4 vCPUs (Intel Xeon), summing to 43 min.", "r²SCAN single point, 26 runs (spin-polarised): from 46 s (16 atoms, 120 k-points, light settings) to 15 min (16 atoms, 384 k-points) on 16 vCPUs, summing to 72 min.", "r²SCAN relaxation, 3 runs (spin-polarised): from 5.6 min (8 atoms, 336 k-points, 9 steps) to 6.5 min (16 atoms, 162 k-points, 6 steps) on 16 vCPUs, summing to 18 min.", "r²SCAN single point with band energies (16 atoms, 384 k-points, bands at 270 k-points, spin-polarised): 15 min on 16 vCPUs (Intel Xeon).", "r²SCAN single point with density of states (16 atoms, 64 k-points, 512-point k-mesh for the density of states, spin-polarised): 4.7 min on 16 vCPUs (Intel Xeon).", "r²SCAN+SOC single point with density of states, with its SCF unconverged (16 atoms, 64 k-points, 512-point k-mesh for the density of states): 24 min on 16 vCPUs (AMD EPYC).", "r²SCAN+SOC single point with density of states (16 atoms, 64 k-points, 512-point k-mesh for the density of states): 40 min on 32 vCPUs (Intel Xeon).", "Together these used 60 vCPU-hours."]}}